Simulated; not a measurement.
{"formula": "VMnFe4Si2", "space_group": "R-3m", "property": "magnetic ground state among collinear orders", "method": {"name": "r²SCAN", "program": "dft", "known_error": "On metals of V to Ni other than oxides and halides in our tests, it told rightly whether a magnet has a net moment or is an antiferromagnet in 82 of 96, made strong magnets' net moments 14% too large on average, and gave moments to 13 of 22 that have no magnetic order. Its competing phases and elements may have used any of our builds. Put on one zero, their energies agreed within 0.13 meV per atom in nine of ten, but about one magnetic run in fifty ended in another state."}, "notes": ["The moments are spins alone, and a site's is that within a sphere whose radius is about 0.4 of its atom's shortest bond.", "A label such as Fe1 counts that element's sites, in the structure's order.", "The polarisation is averaged over about 0.1 eV.", "r²SCAN puts the magnetic metals Cr, Fe and Co too low in energy beside many of their compounds, so one that has been made can seem unstable, most of all where that element is among its competing phases.", "r²SCAN can give a metal moments that are too large, or that the real one lacks, and can choose the wrong order."], "caution": "Some of these results are doubtful; see the notes after them.", "values": {"magnetic_order": "ferrimagnetic", "kind_of_order_is_decided_in_this_method": true, "net_moment_μB_per_formula_unit": 4.0, "magnetisation_T": 0.54, "site_moments_μB": {"V": -0.03, "Mn": 3.01, "Fe1": 0.84, "Fe2": -0.27}, "spin_polarisation_at_fermi_level_percent": 100, "whole_band_gap_of_the_insulating_spin_eV": 0.52, "list_of_orders": [{"order": "parallel spins on Mn with Fe2 opposed", "energy_meV_per_magnetic_atom": 0}, {"order": "spins opposed in none of the Fe1–Mn pairs at 2.43 Å and all of the Fe1–Fe1 pairs at 4.70 Å", "energy_meV_per_magnetic_atom": 7.8}, {"order": "spins opposed in 1/6 of the Fe1–Mn pairs at 2.43 Å and all of the Fe1–Fe1 pairs at 4.70 Å", "energy_meV_per_magnetic_atom": 36}, {"order": "spins opposed in all of the Fe1–Mn pairs at 2.43 Å and none of the Fe1–Fe1 pairs at 4.70 Å (0.7 to 1.8 μB on Fe)", "energy_meV_per_magnetic_atom": 217}]}, "structure": {"cell": {"a": 3.938, "c": 19.319}, "sites": [["V", "3a", 0, 0, 0], ["Mn", "3b", 0, 0, 0.5], ["Fe", "6c", 0, 0, 0.1216], ["Fe", "6c", 0, 0, 0.3731], ["Si", "6c", 0, 0, 0.2476]], "relaxed_in": "r²SCAN", "starting_structure": "a calculated one from the Materials Project"}, "ground_state": {"method": "r²SCAN", "program": "dft", "energy_above_hull_meV_per_atom": 41}, "notes_on_the_results": {"notes": ["By their coarse meshes of k-points, the list's energies can be several meV off.", "This is the lowest state found from 28 collinear starts. The list's distances and energies, per magnetic atom, are from rougher runs with fewer k-points, on the structure relaxed from parallel spins. The list leaves out further states, from +44 up. The atoms that count as magnetic here are all of the Mn and half of the Fe.", "It is a half-metal, with its gap in the minority spin."]}}